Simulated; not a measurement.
{"formula": "CeB6", "space_group": "Pm-3m", "property": "a first look at the mean thermal expansion and, from orthorhombic up, each axis's", "method": {"name": "quasi-harmonic phonons in a learned potential, starting from the crystal as relaxed in r²SCAN", "program": "the learned potential PET-OMat", "settings": {"potential": "PET-OMat"}, "run_in": "PET-OMat", "by_quantity": ["bulk modulus: PET-OMat, Reuss's bound at 300 K, on a structure that the potential relaxed and DFT didn't", "Grüneisen parameter, linear thermal expansion: PET-OMat, quasi-harmonic to first order, on a structure that the potential relaxed and DFT didn't, at 300 K", "heat capacity: PET-OMat, quasi-harmonic to first order, at constant pressure, on a structure that the potential relaxed and DFT didn't, at 300 K", "mean linear thermal expansion: PET-OMat, quasi-harmonic to first order, on a structure that the potential relaxed and DFT didn't"], "in_general": "The potential, not DFT, relaxes the crystal, whose phonons are calculated with it pulled and pushed. Grüneisen's relation gives the expansion, at the volume of 0 K. A potential's phonons can change erratically with strain. Which axis expands most is often wrong. The potential gives the forces and stresses. Our own scripts relax the crystal and take its compliance and force constants by finite differences, phonopy interpolates those, and the scripts sum over the modes.", "caveats": ["This first-order formula was chosen here over the full quasi-harmonic one because it matched measured expansions better, and this crystal may have been among those compared."]}, "notes": ["Thermal expansion, quasi-harmonic to first order, in the learned potential PET-OMat, which learned PBE. The potential itself relaxed the crystal, to 10.00 Å³ per atom, and every value here is for that structure, which DFT didn't relax. The phonons are on a dense mesh, with the crystal pulled and pushed a little. It leaves out electrons, spins, defects, melting and other changes of phase, and any anharmonicity beyond the modes' shift with strain. PET-OMat takes no spins as input, and learned mostly from parallel ones."], "structure": {"cell": {"a": 4.127}, "sites": [["Ce", "1a", 0, 0, 0], ["B", "6f", 0.1993, 0.5, 0.5]], "relaxed_in": "r²SCAN", "starting_structure": "a measured one from the Crystallography Open Database"}, "values": {"mean_linear_thermal_expansion_at_300_K_by_a_learned_potential_in_10⁻⁶/K": 3.5, "mean_linear_thermal_expansion_from_300_to_1000_K_by_a_learned_potential_in_10⁻⁶/K": 5.3, "mean_Grüneisen_parameter_at_300_K_by_a_learned_potential": 0.74, "thermal_pressure_coefficient_at_300_K_by_a_learned_potential_in_MPa/K": 1.71, "Reuss_bulk_modulus_at_300_K_by_a_learned_potential_in_GPa": "161.1 (and 167.7 at 0 K without vibrations)", "heat_capacity_at_constant_pressure_at_300_K_by_a_learned_potential_in_J/(K·mol_of_atoms)": 14.1, "thermal_expansion_along_a_at_300_K_by_a_learned_potential_in_10⁻⁶/K": 3.5, "thermal_expansion_along_b_at_300_K_by_a_learned_potential_in_10⁻⁶/K": 3.5, "thermal_expansion_along_c_at_300_K_by_a_learned_potential_in_10⁻⁶/K": 3.5}, "notes_on_the_results": {"notes": ["At 300 K the mean linear coefficient is 3.5 × 10⁻⁶/K. The mean coefficient is 1.7 at 100 K, 2.5 at 200 K, 4.3 at 400 K, 4.9 at 500 K, 5.7 at 700 K, 6.2 at 1000 K and 6.4 at 1300 K, and averages 5.3 from 300 to 1000 K. The modes and the stiffness are kept as at 0 K, so a real crystal's coefficient usually rises further when hot.", "At 300 K the coefficient is the mean Grüneisen parameter, 0.74, times the heat capacity, 2.31 J/(K cm³), over three times the bulk modulus, 162.2 GPa by Reuss's bound, all at the volume that zero-point motion gives at 0 K. The first two multiply to the thermal pressure coefficient, by which the pressure rises at fixed volume: 1.71 MPa/K.", "The lowest third of the modes, at 224 cm⁻¹ on average and with 57% of their kinetic energy on B, have a Grüneisen parameter of 0.78, and add 1.9 × 10⁻⁶/K to the mean coefficient. For the middle third (567 cm⁻¹, 100% on B) those are 0.57 and 0.9, and for the highest (958 cm⁻¹, 100% on B) 0.99 and 0.7.", "Zero-point motion changes the static crystal's volume by +0.92%, and warming to 300 K by a further +0.18%. That takes the bulk modulus from the static crystal's 167.7 GPa to 161.1. The heat capacity at 300 K is 14.1 J/(K·mol of atoms) at constant volume, and 14.1 at constant pressure."]}, "run_times": {"this_calculation": ["The learned potential PET-OMat, relaxation (7 atoms): 10 s on 4 vCPUs (AMD EPYC).", "The learned potential PET-OMat, relaxation, and quasi-harmonic phonons in supercells (7-atom unit cell): 65 s on 4 vCPUs (AMD EPYC).", "Together these used 5.0 vCPU-minutes."]}}